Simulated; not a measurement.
{"formula": "TiTe4", "space_group": "P4/mcc", "property": "relaxed structure and formation energy", "method": {"name": "r²SCAN+rVV10", "program": "dft", "known_error": "On compounds with a large volume per atom in our tests, it missed measured formation enthalpies by 0.06 eV per atom and volumes by 1.7% on average. Its competing phases and elements may have used any of our builds. Put on one zero, their energies agreed within 0.13 meV per atom in nine of ten, but about one magnetic run in fifty ended in another state."}, "notes": ["A learned potential took the relaxation's first steps, and DFT finished it. No distortion of lower symmetry was looked for, except any that an order of spins or orbitals brings, so the crystal may be unstable against one.", "The values with spin–orbit coupling rest on a further run, with no atom moved. All the others leave it out.", "The hull is built from a list of measured and predicted phases of these elements, in the same method. Most of those were relaxed by a learned potential and then loosely by DFT, which in a few left the potential's cell as it was.", "In our tests the cohesive energies of 22 transition metals missed by 0.4 eV per atom on average, and a compound carries its elements' errors in proportion.", "The states at the Fermi level are averaged over about 0.1 eV.", "The formation energy is relative to ω-Ti (lower in r²SCAN+rVV10 than its usual form) and trigonal Te.", "Our list of phases has no other structure of this formula, so none was compared."], "values": {"formation_energy_eV_per_atom": -0.474, "energy_above_hull_meV_per_atom": 24, "cohesive_energy_eV_per_atom": 3.46, "band_gap_eV": 0.0, "states_at_fermi_level_per_eV_per_atom": 0.29, "unenhanced_sommerfeld_coefficient_mJ_per_K2_per_mol_of_atoms": 0.67, "density_g_per_cm3": 6.34, "volume_Å3_per_atom": 29.26, "magnetic_order": "none", "formation_energy_with_spin_orbit_eV_per_atom": -0.471, "band_gap_with_spin_orbit_eV": 0.0, "states_at_fermi_level_with_spin_orbit_per_eV_per_atom": 0.3, "dimensions_of_bonding": 3, "is_polar": false, "nearest_neighbours_Å": {"Ti–Te": 2.88}, "neighbours": {"Ti": "8 Te at 2.88 Å and 2 Ti at 3.50 Å [TiTe₈ square antiprism]", "Te": "2 Ti at 2.88 Å and 3 Te (1 at 2.91 and 2 at 3.24 Å)"}, "lowest_mixture_of_other_formulas": [{"formula": "TiTe2", "space_group": "P-3m1", "share_of_atoms": 0.6, "formation_energy_eV_per_atom": -0.83, "structure_is_from": "the Materials Project"}, {"formula": "Te", "share_of_atoms": 0.4}], "energy_above_that_mixture_meV_per_atom": 24}, "structure": {"cell": {"a": 6.469, "c": 6.994}, "sites": [["Ti", "2a", 0, 0, 0.25], ["Te", "8m", 0.1408, 0.3251, 0]], "relaxed_in": "r²SCAN+rVV10", "before_relaxation": {"source": "a calculated one, made by putting other elements into a structure from the Materials Project or the Crystallography Open Database and relaxing it with the learned potential PET-OMat", "space_group": "P4/mcc", "cell": {"a": 6.554, "c": 6.858}, "sites": [["Ti", "2a", 0, 0, 0.25], ["Te", "8m", 0.1399, 0.3282, 0]]}}, "notes_on_the_results": {"notes": ["Through its 8 Te, Ti shares faces with 2 Ti.", "The relaxed crystal is itself among the listed phases, one from Alexandria.", "No lower state came from starting with parallel or opposed spins. The first, coarse run had moments, which died in the relaxation.", "Its electrons could fill whole bands, but these overlap the next by at least 0.91 eV."]}, "run_times": {"relaxation_and_ground_state": ["The learned potential PET-MAD, first guess at the structure, which DFT may not use (10 atoms): 10 s on 4 vCPUs (Intel Xeon).", "r²SCAN+rVV10 single point, 12 runs: from 9 s (10 atoms, 108 k-points, spin-polarised, light settings) to 37 s (20 atoms, 54 k-points, spin-polarised, light settings) on 4 vCPUs, summing to 4.3 min.", "r²SCAN+rVV10 relaxation, 2 runs (10 atoms, 128 k-points, spin-polarised, 7 steps): 58 to 60 s each on 4 vCPUs (Intel Xeon 6975P-C).", "r²SCAN+rVV10 single point with band energies (10 atoms, 150 k-points, bands at 98 k-points): 14 s on 4 vCPUs (AMD EPYC 9R45).", "r²SCAN+rVV10 single point with density of states (10 atoms, 5×5×5 k-mesh, 10×10×10 k-mesh for the density of states): 19 s on 4 vCPUs (AMD EPYC 9R45).", "r²SCAN+rVV10+SOC single point with density of states (10 atoms, 5×5×5 k-mesh, 10×10×10 k-mesh for the density of states): 4 s on one H100 GPU.", "Together these used 28 vCPU-minutes and 4 s of an H100."]}}